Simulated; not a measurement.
{"formula": "MgNb2Ni9", "space_group": "P4/mmm", "property": "relaxed structure and formation energy", "method": {"name": "r²SCAN", "program": "dft", "known_error": "On alloys and other crystals with few anions or none in our tests, it missed measured formation enthalpies by 0.05 eV per atom and volumes by 1.5% on average. Its competing phases and elements may have used any of our builds. Put on one zero, their energies agreed within 0.13 meV per atom in nine of ten, but about one magnetic run in fifty ended in another state."}, "notes": ["A learned potential took the relaxation's first steps, and DFT finished it. No distortion of lower symmetry was looked for, except any that an order of spins or orbitals brings, so the crystal may be unstable against one.", "The hull is built from a list of measured and predicted phases of these elements, in the same method. Most of those were relaxed by a learned potential and then loosely by DFT, which in a few left the potential's cell as it was.", "In our tests the cohesive energies of 22 transition metals missed by 0.4 eV per atom on average, and a compound carries its elements' errors in proportion.", "The states at the Fermi level are averaged over about 0.1 eV.", "A label such as Ni1 counts that element's sites, in the structure's order.", "The formation energy is relative to hcp Mg, bcc Nb and ferromagnetic fcc Ni.", "Our list of phases has no other structure of this formula, so none was compared."], "structure": {"cell": {"a": 3.635, "c": 10.826}, "sites": [["Mg", "1a", 0, 0, 0], ["Nb", "2g", 0, 0, 0.3267], ["Ni", "1c", 0.5, 0.5, 0], ["Ni", "2e", 0, 0.5, 0.5], ["Ni", "2h", 0.5, 0.5, 0.336], ["Ni", "4i", 0, 0.5, 0.1691]], "relaxed_in": "r²SCAN", "before_relaxation": {"source": "a calculated one from the Alexandria database", "space_group": "P4/mmm", "cell": {"a": 3.675, "c": 10.979}, "sites": [["Mg", "1a", 0, 0, 0], ["Nb", "2g", 0, 0, 0.327], ["Ni", "1c", 0.5, 0.5, 0], ["Ni", "2e", 0, 0.5, 0.5], ["Ni", "2h", 0.5, 0.5, 0.3362], ["Ni", "4i", 0, 0.5, 0.1691]]}}, "values": {"formation_energy_eV_per_atom": -0.214, "energy_above_hull_meV_per_atom": 15, "cohesive_energy_eV_per_atom": 4.92, "band_gap_eV": 0.0, "states_at_fermi_level_per_eV_per_atom": 0.21, "unenhanced_sommerfeld_coefficient_mJ_per_K2_per_mol_of_atoms": 0.5, "density_g_per_cm3": 8.57, "volume_Å3_per_atom": 11.92, "magnetic_order": "none", "dimensions_of_bonding": 3, "is_polar": false, "nearest_neighbours_Å": {"Nb–Ni": 2.49, "Ni–Ni": 2.54, "Mg–Ni": 2.57}, "neighbours": {"Mg": "12 Ni (4 at 2.57 and 8 at 2.58 Å) [cuboctahedron]", "Nb": "12 Ni (4 at 2.49, 4 at 2.57 and 4 at 2.61 Å) [cuboctahedron]", "Ni1": "4 Mg at 2.57 Å and 8 Ni at 2.58 Å [cuboctahedron]", "Ni2": "8 Ni (4 at 2.54 and 4 at 2.57 Å) and 4 Nb at 2.61 Å [cuboctahedron]", "Ni3": "8 Ni (4 at 2.54 and 4 at 2.56 Å) and 4 Nb at 2.57 Å [cuboctahedron]", "Ni4": "2 Nb at 2.49 Å, 8 Ni (2 at 2.56, 4 at 2.57 and 2 at 2.58 Å) and 2 Mg at 2.58 Å [cuboctahedron]"}, "shortest_distances_of_other_pairs_Å": {"Mg–Nb": 3.54, "Mg–Mg": 3.64, "Nb–Nb": 3.64}, "lowest_mixture_of_other_formulas": [{"formula": "NbNi3", "space_group": "Pmmn", "share_of_atoms": 0.667, "formation_energy_eV_per_atom": -0.281, "structure_is_from": "the Materials Project"}, {"formula": "MgNi2", "space_group": "P6_3/mmc", "share_of_atoms": 0.25, "formation_energy_eV_per_atom": -0.167, "structure_is_from": "the Materials Project"}, {"formula": "Ni", "share_of_atoms": 0.083}], "energy_above_that_mixture_meV_per_atom": 15}, "notes_on_the_results": {"notes": ["No lower state came from starting with parallel or opposed spins."]}, "run_times": {"relaxation_and_ground_state": ["The learned potential PET-OMat, first guess at the structure, which DFT may not use (12 atoms): 13 s on 4 vCPUs (AMD EPYC).", "r²SCAN single point, 6 runs (12 atoms): from 10 s (256 k-points, light settings) to 20 s (256 k-points, spin-polarised, light settings) on 4 vCPUs (AMD EPYC), summing to 1.7 min.", "r²SCAN single point, 4 runs (24 atoms, 128 k-points, spin-polarised, light settings): 11 to 23 s each on 16 vCPUs (AMD EPYC), summing to 71 s.", "r²SCAN relaxation (12 atoms, 256 k-points, 6 steps): 9 s on 16 vCPUs (AMD EPYC).", "r²SCAN single point with band energies (12 atoms, 324 k-points, bands at 156 k-points): 12 s on 16 vCPUs (AMD EPYC).", "Together these used 32 vCPU-minutes."]}}